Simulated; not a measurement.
{"formula": "La5InGa4", "space_group": "P4/mmm", "property": "Bader charges", "method": {"name": "r²SCAN, with Bader's analysis of the density", "program": "our DFT code", "known_error": "In our tests on over 100 crystals, our DFT code's and VASP's mean charges of an element differed by 0.01 e in the median, and by about 0.3 e at most, in perchlorates, where our DFT code's match a calculation with all the electrons."}, "notes": ["A Bader charge is not an oxidation state: in a salt it's usually smaller, and in an alloy it also counts how the atoms share the space.", "Our own script averages the atoms' charges, and gives any maximum of the density on a bond between two like atoms of a non-metal or metalloid to those atoms.", "Electrons between the atoms, as in an electride, count as an atom's unless the density has a maximum there."], "structure": {"cell": {"a": 3.79, "c": 19.229}, "sites": [["La", "1a", 0, 0, 0], ["La", "2g", 0, 0, 0.194], ["La", "2g", 0, 0, 0.3895], ["In", "1d", 0.5, 0.5, 0.5], ["Ga", "2h", 0.5, 0.5, 0.0968], ["Ga", "2h", 0.5, 0.5, 0.292]], "relaxed_in": "r²SCAN", "starting_structure": "a calculated one from the Alexandria database"}, "values": {"mean_charges_e": {"La": 1.2, "In": -1.12, "Ga": -1.22}, "mean_basin_volumes_Å3": {"La": 25.1, "In": 34.4, "Ga": 29.1}}, "ground_state": {"method": "r²SCAN", "program": "our DFT code", "energy_above_hull_meV_per_atom": 60, "magnetic_order": "none"}, "run_times": {"this_property": ["Our DFT code, r²SCAN single point with Bader charges (10 atoms, 324 k-points): 28 s on 4 vCPUs (AMD EPYC)."]}}